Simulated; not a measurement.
{"formula": "BaCu2(PO4)2", "space_group": "P-1", "property": "effective masses", "method": {"name": "r²SCAN without spin–orbit coupling or phonons, as the bare bands' conductivity masses, averaged over each edge's carriers at 300 K", "program": "The DFT code and BoltzTraP2 26.3.1", "known_error": "We have no test on magnets or on bands as narrow as its electrons' and holes', whose masses depend strongly on the functional, and whose real carriers often hop as small polarons."}, "notes": ["A carrier's mass is the harmonic mean over directions.", "The distance to the next band is the least at one k-point, among the states within 0.1 eV of the edge.", "A density-of-states mass is that of one band with both spins which would hold as many carriers.", "The moments are held in their order, which a real crystal may have lost at 300 K. Another order, even of nearly the same energy, can halve or double a heavy mass.", "Values are capped at 50 mₑ. A heavier mass is only rough, and the interpolation's noise can make it far too light.", "Coordinates of k are in the reciprocal axes of the conventional cell.", "The remaining notes are on the crystal's structure and ground state.", "r²SCAN can choose the wrong magnetic order, or give one to a crystal that really has none."], "caution": "Some of these results are doubtful; see the notes after them.", "values": {"electron_mass_mₑ": "over 50", "electron_masses_by_direction_mₑ": {"at 9° from [111]": 47, "at 10° from a": "over 50", "at 12° from [01−1]": "over 50"}, "electron_density_of_states_mass_mₑ": 19, "effective_density_of_conduction_states_at_300_K_per_cm3": 2.1e+21, "conduction_bottom_at": "zone-boundary point k = (0.5, −0.5, 0)", "distance_to_the_next_conduction_band_of_its_spin_eV": 0.0, "distance_to_the_conduction_bottom_of_the_other_spin_eV": 0.0, "hole_mass_mₑ": 28, "hole_masses_by_direction_mₑ": {"at 10° from c": 15, "at 19° from [110]": 36, "at 8° from [1−10]": "over 50"}, "hole_density_of_states_mass_mₑ": 8.5, "effective_density_of_valence_states_at_300_K_per_cm3": 6.2e+20, "valence_top_at": "zone-boundary point k = (0, 0.5, 0)", "distance_to_the_next_valence_band_of_its_spin_eV": 0.0, "distance_to_the_valence_top_of_the_other_spin_eV": 0.11}, "structure": {"cell": {"a": 9.228, "b": 9.326, "c": 10.51, "alpha": 107.01, "beta": 101.34, "gamma": 115.26}, "sites": [["Ba", "2i", 0.2269, 0.2547, 0.0271], ["Ba", "2i", 0.2595, 0.2578, 0.5024], ["Cu", "2i", 0.0137, 0.6611, 0.3051], ["Cu", "2i", 0.1434, 0.7984, 0.8128], ["Cu", "2i", 0.4204, 0.7473, 0.209], ["Cu", "2i", 0.4689, 0.8122, 0.6973], ["P", "2i", 0.21, 0.924, 0.1422], ["P", "2i", 0.2115, 0.9282, 0.6301], ["P", "2i", 0.2903, 0.555, 0.3652], ["P", "2i", 0.3016, 0.5801, 0.8734], ["O", "2i", 0.0681, 0.7918, 0.1678], ["O", "2i", 0.0606, 0.8456, 0.4885], ["O", "2i", 0.1317, 0.9146, 0.9931], ["O", "2i", 0.1459, 0.3643, 0.3014], ["O", "2i", 0.1415, 0.603, 0.84], ["O", "2i", 0.159, 0.9909, 0.7572], ["O", "2i", 0.2258, 0.392, 0.7576], ["O", "2i", 0.2334, 0.6849, 0.3552], ["O", "2i", 0.2451, 0.7867, 0.6593], ["O", "2i", 0.2878, 0.1171, 0.2514], ["O", "2i", 0.3427, 0.5722, 0.0197], ["O", "2i", 0.3775, 0.914, 0.1603], ["O", "2i", 0.3691, 0.0722, 0.6251], ["O", "2i", 0.4143, 0.572, 0.2802], ["O", "2i", 0.3992, 0.6078, 0.522], ["O", "2i", 0.459, 0.7178, 0.8652]], "relaxed_in": "r²SCAN", "starting_structure": "a calculated one from the Materials Project"}, "ground_state": {"method": "r²SCAN", "program": "dft", "energy_above_hull_meV_per_atom": 18, "magnetic_order": "ferrimagnetic"}, "notes_on_the_results": {"notes": ["The conduction band comes within 0.02 eV of its bottom at a point near k = (−0.25, 0.48, 0.11) too.", "Electrons, whose edge lies at the zone-boundary point k = (0.5, −0.5, 0): 47.1 mₑ at 9° from [111], 120 at 10° from a and 300 at 12° from [01−1], with a harmonic mean of 90. Their band comes within 0.02 eV of that edge at a point near k = (−0.25, 0.48, 0.11), where the gap counts as direct. Their density-of-states mass, that of one band with both spins which would hold as many carriers as all their valleys do, is 19.2 mₑ. At the edge's own wavevector, the next band of its spin lies 0.06 eV higher. Among the states within 0.1 eV of the edge, that vertical distance falls to zero. The other spin's edge lies at about the same level.", "The valence band comes within 0.02 eV of its top at a point near k = (−0.25, 0.48, 0.11) too.", "Holes, whose edge lies at the zone-boundary point k = (0, 0.5, 0): 14.7 mₑ at 10° from c, 36.2 at 19° from [110] and 97 at 8° from [1−10], with a harmonic mean of 28.3. Their band comes within 0.02 eV of that edge at a point near k = (−0.25, 0.48, 0.11), where the gap counts as direct. Their density-of-states mass, that of one band with both spins which would hold as many carriers as all their valleys do, is 8.51 mₑ. At the edge's own wavevector, the next band of its spin lies 0.07 eV lower. Among the states within 0.1 eV of the edge, that vertical distance falls to zero. The other spin's edge lies about 0.11 eV lower.", "The gap of these bands, 1.42 eV, is well under HSE06's, 3.97, but HSE06 can overstate the gaps of such compounds, so either may be the nearer.", "The remaining notes are on the crystal's structure and ground state.", "Its opposed Cu moments are equal, as in an antiferromagnet, and it counts as ferrimagnetic only because no symmetry relates their sites.", "Without a U, the gap in r²SCAN of a compound with moments on an open d shell can be several times too narrow."]}, "run_times": {"this_property": ["r²SCAN single point with band energies, 7 runs (52 atoms, 4×4×4 k-mesh, spin-polarised): from 98 s (bands at 2 k-points) to 7.2 min (bands at 160 k-points) on 16 vCPUs (AMD EPYC), summing to 31 min.", "BoltzTraP2, band interpolation and Boltzmann transport (52 atoms, 23 bands, 203 irreducible k-points): 6 s on 4 vCPUs (AMD EPYC).", "Together these used 8.3 vCPU-hours."]}}